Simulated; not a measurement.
{"formula": "NbMn4Pt", "space_group": "F-43m", "property": "a calculation that gave no result", "of": {"calculation": "magnetocrystalline anisotropy", "settings": {"functional": "r2SCAN", "self-consistent": false}}, "method": {"name": "magnetocrystalline anisotropy, for the crystal as relaxed in r²SCAN", "program": "dft"}, "notes": ["The remaining notes are on the crystal's structure and ground state.", "r²SCAN can give a metal moments that are too large, or that the real one lacks, and can choose the wrong order."], "caution": "The crystal's structure or ground state is in some doubt; see the notes after the results.", "structure": {"cell": {"a": 6.938}, "sites": [["Nb", "4a", 0, 0, 0], ["Mn", "16e", 0.6236, 0.6236, 0.6236], ["Pt", "4c", 0.25, 0.25, 0.25]], "relaxed_in": "r²SCAN", "starting_structure": "a calculated one from the Alexandria database"}, "ground_state": {"method": "r²SCAN", "program": "dft", "energy_above_hull_meV_per_atom": 201, "magnetic_order": "antiferromagnetic"}, "notes_on_the_results": {"notes": ["The anisotropy is not settled, since the spins' response to spin–orbit coupling comes out unstable. An unstable response may be the method's fault, or the calculated collinear order may be no minimum.", "The remaining notes are on the crystal's structure and ground state.", "In its magnetic order, a distortion strains the crystal by up to 0.9% and shifts atoms by up to 0.04 Å, which is averaged out in the structure that is given."]}, "run_times": {"this_calculation": ["r²SCAN single point with force-theorem magnetic anisotropy, stopped by an error, 3 runs (12 atoms, 216 k-points, spin-polarised): 39 to 61 s each on 16 vCPUs, summing to 2.5 min."]}}